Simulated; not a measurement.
{"material": "amorphous Si₆₂Al₂₃Ta₁₅ oxynitride with 10% N", "family": "silicate, aluminate and oxynitride glasses", "design": {"Al": 23, "Mg": 0, "Sr": 0, "La": 0, "Y": 0, "Sc": 0, "Ta": 15, "Ti": 0, "nitrogen": 10}, "nominal_atomic_percent": {"Si": 21.63, "Al": 8.02, "Ta": 5.23, "O": 58.6, "N": 6.51}, "method": "A learned potential (a NEP fitted to r²SCAN) cooled 16 melts of about 400 atoms from 3835 K at 7 K/ps in LAMMPS. Anions were kept from pairing in the melts, and any percentage of N in the name is of the anions. The densities and neighbours are the potential's, at 300 K, over the 16 that stayed amorphous. The mean coordination counts the anions around a cation, which lie within 2.4 Å of Al, 2.1 Å of Si and 2.6 Å of Ta, or 0.1 Å more for nitrogen. The neighbours are counted in the same way. The rest are means over small cells, which the potential quenched faster. r²SCAN in the DFT code relaxed the atoms without spin, in a cell whose volume the potential had set, and HSE06 was run on the result. A gap lies between a cell's highest filled and lowest empty levels at Γ, so tail and defect states count. The formation energy is from the elements' crystals and O₂ and N₂ molecules, with no correction. The quench is many orders of magnitude faster than any real melt's, and the glass has no hydrogen or pores, so a deposited film may be denser or lighter. This composition may crystallise, unmix or lose nitrogen when it is really melted.", "check_against_measurements": {"summary": "This method's density was compared with 56 measurements on bulk silicate, aluminate and oxynitride glasses, of which 23 were new after the potential's last refit. It was 4% low on average and 11% low at worst, in the only glass with Ta, and a change between two glasses was off by 3.7% (root mean square). Only one glass had Ti, and every one with nitrogen also had Mg, Sr, Sc, Y or La. The number density is the same quantity over the known mean mass, so it has the same errors. No deposited film was compared, and nor was any gap, formation energy or coordination number.", "properties": {"density": {"bar": "met", "least_change_taken_as_resolved": "8%"}, "number density": {"bar": "met", "least_change_taken_as_resolved": "8%"}}}, "density_g_per_cm3": {"mean": 3.232, "standard_error": 0.015}, "atoms_per_nm3": {"mean": 69.512, "standard_error": 0.302}, "mean_coordination": {"mean": 4.161, "standard_error": 0.007}, "formation_energy_ev_per_atom": {"mean": -2.708, "standard_error": 0.012}, "r2scan_gap_ev": {"mean": 3.18, "standard_error": 0.286}, "hse06_gap_ev": {"mean": 4.207, "standard_error": 0.282}, "each_glass_density_g_per_cm3": [3.153, 3.208, 3.301, 3.313, 3.275, 3.208, 3.218, 3.351, 3.18, 3.221, 3.194, 3.162, 3.266, 3.14, 3.26, 3.254], "neighbours": {"Al": {"O": {"number": 3.669, "distance_angstrom": 1.789}, "N": {"number": 0.436, "distance_angstrom": 1.89}}, "Si": {"O": {"number": 3.475, "distance_angstrom": 1.631}, "N": {"number": 0.527, "distance_angstrom": 1.725}}, "Ta": {"O": {"number": 4.057, "distance_angstrom": 1.965}, "N": {"number": 0.851, "distance_angstrom": 1.995}}}, "small_cells": {"asked": 6, "relaxed": 6, "with_hse06": 6, "whose_relaxation_ended_early": 0, "with_crystalline_order": 0}, "run_times": ["a learned potential's quench at 7 K/ps in LAMMPS, 4 melts to a run, 4 runs (399 to 401 atoms): 2,999 to 4,871 s each on 4 vCPUs (AMD EPYC).", "a learned potential's quench of 6 small cells in LAMMPS (80 atoms): 181 s on 4 vCPUs (AMD EPYC).", "r²SCAN relaxation, 6 runs (80 to 81 atoms): 26 to 69 s each on 16 vCPUs (AMD EPYC, Intel Xeon).", "r²SCAN single point, 6 runs (80 to 81 atoms): 7 to 16 s each on 16 vCPUs (AMD EPYC, Intel Xeon).", "HSE06 single point, 6 runs (80 to 81 atoms): 14 to 23 s each on 16 vCPUs (AMD EPYC, Intel Xeon)."]}